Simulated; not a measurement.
{"series": "direct exchange between the top two layers, as the dopant changes (crystal: Si; face: (001)-2×1; cover: none; strain: strained by +3.0% in its plane)", "what_changes": "the dopant", "about": "These values are gathered from the members' own records, and the series may have further members that aren't given here. A pair of members is compared in the methods that have both. The methods disagree on it if two put it in opposite orders, each by more than any stated margin, and it's otherwise too close to tell if one is within that margin. Signs are counted likewise. A percentage is null where the mean size is within the margin. Agreement between methods doesn't show that they're right.", "quantities": [{"quantity": "the barrier from the lowest earlier minimum on the surface to the saddle, in eV", "methods_and_checks": ["Plane-wave PAW DFT on slabs in the DFT code, with no zero-point terms. A learned potential proposed the structures, r²SCAN+rVV10 converged them, and any other method is a single point on those. This sort of step hasn't been checked against measurements. Where 17 of our saddles' energies from the gas were set against experiments, mostly for small molecules on silicon and metals, r²SCAN+rVV10 was off by 0.38 eV on average (70% of their mean size), and too low in 16. On the same structures the error was 0.30 eV (55%) in rev-vdW-DF2, 0.28 eV (51%) in RPBE. RPBE has no dispersion term, so can put a state that dispersion binds, as it does a large adsorbed molecule, far too high. The methods' agreement is therefore also counted without it."], "members": [{"member": "Al", "note": "Its own record lists a doubt. In one of its states a bare dimer is flat, and the methods disagree on what that costs. The program warned of one of its states in HSE06-D3(BJ) and rev-vdW-DF2.", "r²SCAN+rVV10": 1.86, "HSE06-D3(BJ)": 1.89, "rev-vdW-DF2": 1.55, "RPBE": 1.57}, {"member": "As", "note": "Its own record lists a doubt. In one of its states a bare dimer is flat, and the methods disagree on what that costs. The program warned of one of its states in HSE06-D3(BJ).", "r²SCAN+rVV10": 1.26, "HSE06-D3(BJ)": 1.44, "rev-vdW-DF2": 1.14, "RPBE": 1.16}, {"member": "Bi", "note": "Its own record lists a doubt. In one of its states a bare dimer is flat, and the methods disagree on what that costs.", "r²SCAN+rVV10": 0.7, "HSE06-D3(BJ)": 0.76, "rev-vdW-DF2": 0.59, "RPBE": 0.49}, {"member": "C", "note": "Its own record lists a doubt. In one of its states a bare dimer is flat, and the methods disagree on what that costs.", "r²SCAN+rVV10": 1.32, "HSE06-D3(BJ)": 1.37, "rev-vdW-DF2": 1.36, "RPBE": 1.42}, {"member": "Ga", "note": "Its own record lists a doubt. In one of its states a bare dimer is flat, and the methods disagree on what that costs.", "r²SCAN+rVV10": 1.71, "HSE06-D3(BJ)": 1.79, "rev-vdW-DF2": 1.43, "RPBE": 1.33}, {"member": "Ge", "note": "Its own record lists a doubt. In one of its states a bare dimer is flat, and the methods disagree on what that costs.", "r²SCAN+rVV10": 1.74, "HSE06-D3(BJ)": 1.84, "rev-vdW-DF2": 1.44, "RPBE": 1.51}, {"member": "In", "note": "Its own record lists a doubt. In one of its states a bare dimer is flat, and the methods disagree on what that costs. The program warned of one of its states in rev-vdW-DF2.", "r²SCAN+rVV10": 1.19, "HSE06-D3(BJ)": 1.37, "rev-vdW-DF2": 0.86, "RPBE": 0.83}, {"member": "P", "note": "Its own record lists a doubt. In one of its states a bare dimer is flat, and the methods disagree on what that costs. The program warned of one of its states in HSE06-D3(BJ).", "r²SCAN+rVV10": 1.21, "HSE06-D3(BJ)": 1.34, "rev-vdW-DF2": 1.24, "RPBE": 1.28}, {"member": "Sb", "note": "Its own record lists a doubt. In one of its states a bare dimer is flat, and the methods disagree on what that costs. The program warned of one of its states in HSE06-D3(BJ).", "r²SCAN+rVV10": 0.77, "HSE06-D3(BJ)": 0.95, "rev-vdW-DF2": 0.81, "RPBE": 0.8}, {"member": "Sn", "note": "Its own record lists a doubt.", "r²SCAN+rVV10": 1.42, "HSE06-D3(BJ)": 1.48, "rev-vdW-DF2": 1.13, "RPBE": 1.15}], "agreement": {"margin": 0.03, "all methods but RPBE": {"on_each_member's_sign": {"agree": 10, "disagree": 0}, "on_each_pair's_order": {"agree": 36, "disagree": 4, "too_close_to_tell": 5}}, "all methods": {"on_each_member's_sign": {"agree": 10, "disagree": 0}, "on_each_pair's_order": {"agree": 34, "disagree": 5, "too_close_to_tell": 6}}, "HSE06-D3(BJ) against r²SCAN+rVV10": {"on_each_member's_sign": {"agree": 10, "disagree": 0}, "on_each_pair's_order": {"agree": 40, "disagree": 1, "too_close_to_tell": 4}, "mean_difference": 0.105, "mean_absolute_difference_as_percent_of_the_mean_size": 8.0, "mean_absolute_difference_in_changes_between_members_as_percent_of_their_mean_size": 15.1}, "rev-vdW-DF2 against r²SCAN+rVV10": {"on_each_member's_sign": {"agree": 10, "disagree": 0}, "on_each_pair's_order": {"agree": 39, "disagree": 3, "too_close_to_tell": 3}, "mean_difference": -0.163, "mean_absolute_difference_as_percent_of_the_mean_size": 14.0, "mean_absolute_difference_in_changes_between_members_as_percent_of_their_mean_size": 39.6}, "RPBE against r²SCAN+rVV10": {"on_each_member's_sign": {"agree": 10, "disagree": 0}, "on_each_pair's_order": {"agree": 37, "disagree": 4, "too_close_to_tell": 4}, "mean_difference": -0.164, "mean_absolute_difference_as_percent_of_the_mean_size": 15.5, "mean_absolute_difference_in_changes_between_members_as_percent_of_their_mean_size": 46.1}}}, {"quantity": "the largest rise on the whole way from the reactants to the products, any desorption included, in eV", "methods_and_checks": ["Plane-wave PAW DFT on slabs in the DFT code, with no zero-point terms. A learned potential proposed the structures, r²SCAN+rVV10 converged them, and any other method is a single point on those. This sort of step hasn't been checked against measurements. Where 17 of our saddles' energies from the gas were set against experiments, mostly for small molecules on silicon and metals, r²SCAN+rVV10 was off by 0.38 eV on average (70% of their mean size), and too low in 16. On the same structures the error was 0.30 eV (55%) in rev-vdW-DF2, 0.28 eV (51%) in RPBE. RPBE has no dispersion term, so can put a state that dispersion binds, as it does a large adsorbed molecule, far too high. The methods' agreement is therefore also counted without it."], "members": [{"member": "Al", "note": "Its own record lists a doubt. In one of its states a bare dimer is flat, and the methods disagree on what that costs. The program warned of one of its states in HSE06-D3(BJ) and rev-vdW-DF2.", "r²SCAN+rVV10": 1.86, "HSE06-D3(BJ)": 1.89, "rev-vdW-DF2": 1.55, "RPBE": 1.57}, {"member": "As", "note": "Its own record lists a doubt. In one of its states a bare dimer is flat, and the methods disagree on what that costs. The program warned of one of its states in HSE06-D3(BJ).", "r²SCAN+rVV10": 1.26, "HSE06-D3(BJ)": 1.44, "rev-vdW-DF2": 1.14, "RPBE": 1.16}, {"member": "Bi", "note": "Its own record lists a doubt. In one of its states a bare dimer is flat, and the methods disagree on what that costs.", "r²SCAN+rVV10": 0.7, "HSE06-D3(BJ)": 0.76, "rev-vdW-DF2": 0.59, "RPBE": 0.49}, {"member": "C", "note": "Its own record lists a doubt. In one of its states a bare dimer is flat, and the methods disagree on what that costs.", "r²SCAN+rVV10": 1.32, "HSE06-D3(BJ)": 1.37, "rev-vdW-DF2": 1.36, "RPBE": 1.42}, {"member": "Ga", "note": "Its own record lists a doubt. In one of its states a bare dimer is flat, and the methods disagree on what that costs.", "r²SCAN+rVV10": 1.71, "HSE06-D3(BJ)": 1.79, "rev-vdW-DF2": 1.43, "RPBE": 1.33}, {"member": "Ge", "note": "Its own record lists a doubt. In one of its states a bare dimer is flat, and the methods disagree on what that costs.", "r²SCAN+rVV10": 1.74, "HSE06-D3(BJ)": 1.84, "rev-vdW-DF2": 1.44, "RPBE": 1.51}, {"member": "In", "note": "Its own record lists a doubt. In one of its states a bare dimer is flat, and the methods disagree on what that costs. The program warned of one of its states in rev-vdW-DF2.", "r²SCAN+rVV10": 1.19, "HSE06-D3(BJ)": 1.37, "rev-vdW-DF2": 0.86, "RPBE": 0.83}, {"member": "P", "note": "Its own record lists a doubt. In one of its states a bare dimer is flat, and the methods disagree on what that costs. The program warned of one of its states in HSE06-D3(BJ).", "r²SCAN+rVV10": 1.21, "HSE06-D3(BJ)": 1.34, "rev-vdW-DF2": 1.24, "RPBE": 1.28}, {"member": "Sb", "note": "Its own record lists a doubt. In one of its states a bare dimer is flat, and the methods disagree on what that costs. The program warned of one of its states in HSE06-D3(BJ).", "r²SCAN+rVV10": 0.77, "HSE06-D3(BJ)": 0.95, "rev-vdW-DF2": 0.81, "RPBE": 0.8}, {"member": "Sn", "note": "Its own record lists a doubt.", "r²SCAN+rVV10": 1.42, "HSE06-D3(BJ)": 1.48, "rev-vdW-DF2": 1.13, "RPBE": 1.15}], "agreement": {"margin": 0.03, "all methods but RPBE": {"on_each_member's_sign": {"agree": 10, "disagree": 0}, "on_each_pair's_order": {"agree": 36, "disagree": 4, "too_close_to_tell": 5}}, "all methods": {"on_each_member's_sign": {"agree": 10, "disagree": 0}, "on_each_pair's_order": {"agree": 34, "disagree": 5, "too_close_to_tell": 6}}, "HSE06-D3(BJ) against r²SCAN+rVV10": {"on_each_member's_sign": {"agree": 10, "disagree": 0}, "on_each_pair's_order": {"agree": 40, "disagree": 1, "too_close_to_tell": 4}, "mean_difference": 0.105, "mean_absolute_difference_as_percent_of_the_mean_size": 8.0, "mean_absolute_difference_in_changes_between_members_as_percent_of_their_mean_size": 15.1}, "rev-vdW-DF2 against r²SCAN+rVV10": {"on_each_member's_sign": {"agree": 10, "disagree": 0}, "on_each_pair's_order": {"agree": 39, "disagree": 3, "too_close_to_tell": 3}, "mean_difference": -0.163, "mean_absolute_difference_as_percent_of_the_mean_size": 14.0, "mean_absolute_difference_in_changes_between_members_as_percent_of_their_mean_size": 39.6}, "RPBE against r²SCAN+rVV10": {"on_each_member's_sign": {"agree": 10, "disagree": 0}, "on_each_pair's_order": {"agree": 37, "disagree": 4, "too_close_to_tell": 4}, "mean_difference": -0.164, "mean_absolute_difference_as_percent_of_the_mean_size": 15.5, "mean_absolute_difference_in_changes_between_members_as_percent_of_their_mean_size": 46.1}}}, {"quantity": "the reaction energy, in eV", "methods_and_checks": ["Plane-wave PAW DFT on slabs in the DFT code, with no zero-point terms. A learned potential proposed the structures, r²SCAN+rVV10 converged them, and any other method is a single point on those. This sort of step hasn't been checked against measurements. Where 17 of our saddles' energies from the gas were set against experiments, mostly for small molecules on silicon and metals, r²SCAN+rVV10 was off by 0.38 eV on average (70% of their mean size), and too low in 16. On the same structures the error was 0.30 eV (55%) in rev-vdW-DF2, 0.28 eV (51%) in RPBE. RPBE has no dispersion term, so can put a state that dispersion binds, as it does a large adsorbed molecule, far too high. The methods' agreement is therefore also counted without it."], "members": [{"member": "Al", "note": "Its own record lists a doubt. In one of its states a bare dimer is flat, and the methods disagree on what that costs. The program warned of one of its states in rev-vdW-DF2.", "r²SCAN+rVV10": -0.53, "HSE06-D3(BJ)": -0.51, "rev-vdW-DF2": -0.47, "RPBE": -0.45}, {"member": "As", "note": "Its own record lists a doubt. In one of its states a bare dimer is flat, and the methods disagree on what that costs. The program warned of one of its states in HSE06-D3(BJ) and rev-vdW-DF2.", "r²SCAN+rVV10": -0.9, "HSE06-D3(BJ)": -0.77, "rev-vdW-DF2": -0.51, "RPBE": -0.48}, {"member": "Bi", "note": "Its own record lists a doubt. In one of its states a bare dimer is flat, and the methods disagree on what that costs. The program warned of one of its states in HSE06-D3(BJ).", "r²SCAN+rVV10": -1.42, "HSE06-D3(BJ)": -1.34, "rev-vdW-DF2": -1.26, "RPBE": -1.3}, {"member": "C", "note": "Its own record lists a doubt. In one of its states a bare dimer is flat, and the methods disagree on what that costs.", "r²SCAN+rVV10": -0.61, "HSE06-D3(BJ)": -0.63, "rev-vdW-DF2": -0.49, "RPBE": -0.46}, {"member": "Ga", "note": "Its own record lists a doubt. In one of its states a bare dimer is flat, and the methods disagree on what that costs.", "r²SCAN+rVV10": -0.54, "HSE06-D3(BJ)": -0.53, "rev-vdW-DF2": -0.48, "RPBE": -0.53}, {"member": "Ge", "note": "Its own record lists a doubt. In one of its states a bare dimer is flat, and the methods disagree on what that costs.", "r²SCAN+rVV10": -0.29, "HSE06-D3(BJ)": -0.27, "rev-vdW-DF2": -0.32, "RPBE": -0.33}, {"member": "In", "note": "Its own record lists a doubt. In one of its states a bare dimer is flat, and the methods disagree on what that costs. The program warned of one of its states in HSE06-D3(BJ) and rev-vdW-DF2.", "r²SCAN+rVV10": -0.73, "HSE06-D3(BJ)": -0.68, "rev-vdW-DF2": -0.69, "RPBE": -0.67}, {"member": "P", "note": "Its own record lists a doubt. In one of its states a bare dimer is flat, and the methods disagree on what that costs. The program warned of one of its states in HSE06-D3(BJ) and RPBE.", "r²SCAN+rVV10": -0.74, "HSE06-D3(BJ)": -0.66, "rev-vdW-DF2": -0.46, "RPBE": -0.46}, {"member": "Sb", "note": "Its own record lists a doubt. In one of its states a bare dimer is flat, and the methods disagree on what that costs. The program warned of one of its states in HSE06-D3(BJ).", "r²SCAN+rVV10": -1.04, "HSE06-D3(BJ)": -0.9, "rev-vdW-DF2": -0.8, "RPBE": -0.81}, {"member": "Sn", "note": "Its own record lists a doubt.", "r²SCAN+rVV10": -0.55, "HSE06-D3(BJ)": -0.51, "rev-vdW-DF2": -0.61, "RPBE": -0.64}], "agreement": {"margin": 0.03, "all methods but RPBE": {"on_each_member's_sign": {"agree": 10, "disagree": 0}, "on_each_pair's_order": {"agree": 30, "disagree": 4, "too_close_to_tell": 11}}, "all methods": {"on_each_member's_sign": {"agree": 10, "disagree": 0}, "on_each_pair's_order": {"agree": 27, "disagree": 7, "too_close_to_tell": 11}}, "HSE06-D3(BJ) against r²SCAN+rVV10": {"on_each_member's_sign": {"agree": 10, "disagree": 0}, "on_each_pair's_order": {"agree": 40, "disagree": 0, "too_close_to_tell": 5}, "mean_difference": 0.055, "mean_absolute_difference_as_percent_of_the_mean_size": 8.0, "mean_absolute_difference_in_changes_between_members_as_percent_of_their_mean_size": 17.1}, "rev-vdW-DF2 against r²SCAN+rVV10": {"on_each_member's_sign": {"agree": 10, "disagree": 0}, "on_each_pair's_order": {"agree": 30, "disagree": 4, "too_close_to_tell": 11}, "mean_difference": 0.126, "mean_absolute_difference_as_percent_of_the_mean_size": 19.6, "mean_absolute_difference_in_changes_between_members_as_percent_of_their_mean_size": 46.7}, "RPBE against r²SCAN+rVV10": {"on_each_member's_sign": {"agree": 10, "disagree": 0}, "on_each_pair's_order": {"agree": 27, "disagree": 7, "too_close_to_tell": 11}, "mean_difference": 0.122, "mean_absolute_difference_as_percent_of_the_mean_size": 20.1, "mean_absolute_difference_in_changes_between_members_as_percent_of_their_mean_size": 50.8}}}]}